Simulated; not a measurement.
{"formula": "Sc2W3O12", "space_group": "Pbcn", "property": "doping limits", "method": {"name": "r²SCAN supercells of the charged native defects, at one k-point, corrected for their size, and set against HSE06's band edges", "program": "VASP 6.6.1, with our DFT code for the band edges and the permittivity, and pydefect 0.10.1 for the correction", "known_error": "Where two crystals' limits differed by 0.75 eV or more, the one with the lower value had reached the higher measured carrier density in 26 of 26 p-type pairs, mostly against three oxides, and 36 of 47 n-type ones, and in wide gaps the limits can be too hopeful by 0.7 eV or more."}, "notes": ["The limits are from vacancies of Sc, W and O; the vacancy of a whole WO₄ ion; interstitial Sc, W and O; the antisites O on Sc, O on W, Sc on O, W on O, W on Sc and Sc on W. Of the sites of O, only three were calculated. Net charges are in brackets, with any spin. With its electrons paired, each is taken at its usual charges, or, if it has none, at growing charges of both signs, up to one that is too great for it, and beyond 4 only as far as its ions' full charges lead. Unpaired electrons are tried where one of those states has a level for them. A listed state needn't be the defect's stable one anywhere in the gap, and at a high charge may include carriers that the host traps beside it. No molecular ion was calculated as an interstitial. The supercell has 68 atoms, and its images lie 9.6 Å apart. There, at one mean-value k-point, away from Γ, VASP relaxed 122 defect structures with PBEsol, and then, with r²SCAN, each defect's best at each charge that it held. A relaxation stops, often at its first step in the second functional, once it is predicted to gain under 4 meV more in the first or 8 meV in the second, and that gain is counted. One that runs out of steps may have up to 50 meV left. The size correction (after Kumagai and Oba) uses a static permittivity of 7.2 to 7.7 by axis.", "A limit is the Fermi level at which the first of these native defects costs nothing, and says nothing of whether a dopant dissolves or is shallow.", "The remaining notes are on the crystal's structure and ground state.", "In a wide-gap oxide of Ti, V, Nb, Ta, Mo or W, the gap in r²SCAN is typically 0 to 15% below the measured edge of absorption, by our tests."], "structure": {"cell": {"a": 13.365, "b": 9.621, "c": 9.718}, "sites": [["Sc", "8d", 0.119, 0.2493, 0.0342], ["W", "4c", 0, 0.9755, 0.25], ["W", "8d", 0.1444, 0.3959, 0.3809], ["O", "8d", 0.0275, 0.3216, 0.4247], ["O", "8d", 0.0604, 0.1301, 0.8742], ["O", "8d", 0.0904, 0.0828, 0.1689], ["O", "8d", 0.1397, 0.4219, 0.9081], ["O", "8d", 0.1692, 0.3634, 0.2044], ["O", "8d", 0.2392, 0.3212, 0.4853]], "relaxed_in": "r²SCAN", "starting_structure": "a measured one from the Crystallography Open Database"}, "values": {"host_band_gap_eV": 5.75, "p_type_limit_above_valence_band_eV": null, "n_type_limit_below_conduction_band_eV": 0.73, "growth_for_these_limits": "the best for each doping"}, "ground_state": {"method": "r²SCAN", "program": "our DFT code", "energy_above_hull_meV_per_atom": 0, "magnetic_order": "none"}, "notes_on_the_results": {"notes": ["Aligned by the mean electrostatic potential, HSE06's valence-band top lies 0.69 eV below r²SCAN's, and its conduction-band bottom 0.50 eV above r²SCAN's, whose gap is 4.56 eV with the supercell's settings. These values leave out spin–orbit coupling, which hardly changes the ground state's gap. HSE06 can make a gap this wide too narrow, and both limits too hopeful. In our tests the limits were up to 0.7 eV too hopeful in main-group oxides and nitrides, and the gaps fell shortest in salts, while those of titanates and a tantalate were about right. The chemical potentials are bounded by the crystal's competing phases, calculated in our DFT code with r²SCAN at 0 K, and by O₂ at 1000 K and 1 bar, with free energies from CODATA and the NIST-JANAF tables. Any lower form of its own formula is ignored.", "p-type limit: not settled, since the whole cell rearranged around one form of Sc on O (5+), which might pin first. The structures that did settle put it at 1.63 eV or more, counted from the valence-band top into the gap. With the Fermi level at that value, interstitial Sc (3+) costs nothing. This is with chemical potentials, counted from the elements at 0 K, of −8.23 eV for Sc, −5.95 eV for W and −1.10 eV for O, in equilibrium with O₂ gas at 1000 K and 1 bar and solid WO₃ from the Materials Project.", "In that growth, with the Fermi level at the valence-band top, the formation energies, in the order in which the donors would pin it, are −4.90 eV for interstitial Sc (3+), −4.46 eV for W on Sc (3+), −2.92 eV for the WO₄ vacancy (2+), −2.75 eV for the O vacancy (2+), −2.40 eV for W on Sc (2+, spin 1/2), −5.27 eV for Sc on O (5+), −3.21 eV for Sc on O (4+, spin 1/2), −1.41 eV for interstitial Sc (2+, spin 1/2), −3.15 eV for interstitial W (5+, spin 1/2), −3.78 eV for interstitial W (6+), −0.78 eV for Sc on O (3+), 1.60 eV for W on O (6+), 1.59 eV for W on O (5+, spin 1/2), 1.89 eV for W on O (4+, spin 1), 0.81 eV for the O vacancy (+, spin 1/2), 3.86 eV for W on O (3+, spin 1/2), 2.78 eV for Sc on O (2+, spin 1/2), 4.21 eV for O on W (3+, spin 1/2), 4.96 eV for O on W (2+), 6.43 eV for W on O (2+, spin 1), 4.57 eV for O on W (+, spin 3/2), 7.10 eV for Sc on O (+), 7.28 eV for O on Sc (+, spin 1) and 9.76 eV for W on O (+, spin 1/2). Where a defect costs more at a greater charge, by these energies it never takes that charge with the Fermi level in the gap. For a lower form of O on Sc (+, spin 1), O on Sc (2+), O on W (4+), a lower form of Sc on O (4+, spin 1/2), a lower form of W on O (4+, spin 1), a lower form of W on O (6+) and W on O (8+) there is only a rough estimate from PBEsol, by which each would pin the Fermi level later. Interstitial Sc (3+) has 6 O at 2.05 to 2.30 Å, and one O atom has moved 0.9 Å towards it.", "n-type limit: 0.73 eV, counted from the conduction-band bottom into the gap. With the Fermi level there, interstitial O (2−) costs nothing. This is in the growth that favours n-type doping most, with chemical potentials, counted from the elements at 0 K, of −5.74 eV for Sc, −1.25 eV for W and −2.69 eV for O, in equilibrium with solid Sc₂WO₆ (structure by analogy) and solid W₁₇O₄₇ from the Materials Project. The limit depends on how stable solid Sc₂WO₆ really is, for which only a predicted structure was used.", "In that growth, with the Fermi level at the conduction-band bottom, the formation energies, in the order in which the acceptors would pin it, are −1.46 eV for interstitial O (2−), −0.52 eV for the Sc vacancy (3−), 0.34 eV for Sc on W (3−), 7.09 eV for the W vacancy (6−), 1.29 eV for interstitial O (−, spin 1/2), 4.15 eV for O on Sc (3−), 2.87 eV for Sc on W (2−, spin 1/2), 6.25 eV for O on W (4−), 3.23 eV for the Sc vacancy (2−, spin 1/2), 7.07 eV for W on O (4−), 6.49 eV for W on O (3−, spin 1/2), 6.98 eV for O on W (3−, spin 1/2), 9.07 eV for Sc on O (3−), 6.15 eV for O on Sc (2−, spin 1/2), 7.07 eV for W on O (2−), 7.71 eV for Sc on O (2−, spin 1/2), 12.36 eV for O on W (2−), 7.30 eV for W on O (−, spin 1/2), 7.63 eV for Sc on O (−), 9.16 eV for O on Sc (−) and 13.80 eV for O on W (−, spin 3/2). Where a defect costs more at a greater charge, by these energies it never takes that charge with the Fermi level in the gap. For a lower form of the W vacancy (6−), the W vacancy (5−), O on Sc (5−), O on W (6−) and a lower form of Sc on O (3−) there is only a rough estimate from PBEsol, by which each would pin the Fermi level later. Interstitial O (2−) has 2 W at 2.08 Å, 1 Sc at 2.17 Å and 2 O at 2.46 Å, and one O atom has moved 1.0 Å away from it.", "O on Sc (3+) is left out, since it doesn't hold that charge here, and takes electrons from the valence band or from distant atoms. O on W (8−) is left out, since it doesn't hold that charge here, and gives electrons to the conduction band or to distant atoms. Whether a defect holds a charge was tested only in PBEsol or r²SCAN, so a state that is left out might be held with the Fermi level between r²SCAN's band edge and HSE06's. One of the runs for O on W (2+) gave no usable energy, so a cheaper form may have been missed. A hole or an electron in a wide orbital that is made of a band's own states is taken to move with that band's edge from r²SCAN to HSE06. The formation energies above include that change, which is 0.99 eV for Sc on O (3−)."]}, "run_times": {"this_property": ["Our DFT code, r²SCAN single point (68 atoms, 8 k-points): 11 s on 16 vCPUs (AMD EPYC).", "Our DFT code, HSE06 single point with band energies (68 atoms, 4 k-points, bands at 3 k-points): 7.9 min on 32 vCPUs (Intel Xeon).", "Our DFT code, r²SCAN single point with band energies (68 atoms, 3×3×3 k-mesh, bands at 4 k-points): 22 s on 16 vCPUs (AMD EPYC).", "Our DFT code, r²SCAN DFPT Γ-point phonons, permittivity and Born charges with their ground state (68 atoms, 8 k-points, further k-points of its own for the field's response): 5.4 min on 16 vCPUs (AMD EPYC).", "pydefect, finite-size charge corrections, 173 runs: 1 to 3 s each on 4 vCPUs, summing to 6.0 min.", "Its runs, timed or not, include those on the perfect crystal, and any on an element, but not those behind its hull of competing phases."]}}